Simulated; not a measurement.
{"formula": "MnCoRuSn", "space_group": "F-43m", "property": "altermagnetism and spin splitting", "method": {"name": "r²SCAN", "program": "dft", "known_error": "Its classing of a given order agreed with a second analysis for all 137 antiferromagnets in our tests, so it is as sure as the calculated order and structure."}, "notes": ["The values leave out spin–orbit coupling.", "The remaining notes are on the crystal's structure and ground state.", "r²SCAN puts the magnetic metals Cr, Fe and Co too low in energy beside many of their compounds, so one that has been made can seem unstable, most of all where that element is among its competing phases.", "r²SCAN can give a metal moments that are too large, or that the real one lacks, and can choose the wrong order."], "caution": "The crystal's structure or ground state is in some doubt; see the notes after the results.", "structure": {"cell": {"a": 6.145}, "sites": [["Mn", "4a", 0, 0, 0], ["Co", "4c", 0.25, 0.25, 0.25], ["Ru", "4d", 0.75, 0.75, 0.75], ["Sn", "4b", 0.5, 0.5, 0.5]], "relaxed_in": "r²SCAN", "starting_structure": "a calculated one from the Open Quantum Materials Database"}, "values": {"is_altermagnet": false, "largest_spin_moment_within_a_sphere_μB": 3.7}, "ground_state": {"method": "r²SCAN", "program": "dft", "energy_above_hull_meV_per_atom": 39, "magnetic_order": "antiferromagnetic"}, "notes_on_the_results": {"notes": ["In the calculated order, spins are opposed in 1/4 of the Co–Mn pairs at 2.66 Å. The real crystal's pattern can be another.", "It isn't an altermagnet, since a translation takes one spin's atoms to the other's, which makes the two spins' bands the same at every k-point. None of the orders that were searched is one.", "The remaining notes are on the crystal's structure and ground state.", "In its magnetic order, a distortion shifts atoms by up to 0.04 Å, which is averaged out in the structure that is given."]}}